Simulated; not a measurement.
{"formula": "Ag2CdSnTe3S", "space_group": "Cm", "property": "a calculation that gave no result", "of": {"calculation": "band gap's change with temperature"}, "method": {"name": "the non-adiabatic theory of Allen, Heine and Cardona, with r²SCAN's electrons and harmonic phonons from displaced atoms in a supercell", "program": "dft"}, "notes": ["The remaining notes are on the crystal's structure and ground state.", "The ground state's two gaps alone don't show whether spin–orbit coupling has inverted the bands.", "r²SCAN+rVV10 puts Cu's and Ag's filled d levels too high, so such a compound's gap is typically 0.6 to 1.1 eV too narrow, and can close."], "structure": {"cell": {"a": 8.718, "b": 8.917, "c": 7.639, "beta": 124.2}, "sites": [["Ag", "4b", 0, 0.2223, 0], ["Cd", "2a", 0.4844, 0, 0.4593], ["Sn", "2a", 0.0101, 0, 0.4706], ["Te", "2a", 0.6242, 0, 0.2003], ["Te", "4b", 0.12, 0.2478, 0.7318], ["S", "2a", 0.1255, 0, 0.2416]], "relaxed_in": "r²SCAN+rVV10", "starting_structure": "a calculated one from the Open Quantum Materials Database"}, "ground_state": {"method": "r²SCAN+rVV10", "program": "dft", "energy_above_hull_meV_per_atom": 53, "magnetic_order": "none"}, "notes_on_the_results": {"notes": ["The long polar waves need the crystal's Born charges, which couldn't be had. The response to a field didn't converge with the k-points."]}, "run_times": {"this_calculation": ["r²SCAN single point (8 atoms, 144 k-points): 21 s on 4 vCPUs (Intel Xeon).", "r²SCAN DFPT permittivity and Born charges with their ground state (8 atoms, 144 k-points, 1,152-point k-mesh for the field's response in a reduced basis): 6.6 min on 16 vCPUs (Intel Xeon).", "r²SCAN DFPT permittivity and Born charges with their ground state (8 atoms, 588 k-points, 3,696-point k-mesh for the field's response in a reduced basis): 17 min on 32 vCPUs (AMD EPYC).", "The learned potential PET-OMAD, relaxation, and quasi-harmonic phonons in supercells (8-atom unit cell): 1.8 min on 4 vCPUs (AMD EPYC).", "Together these used 11 vCPU-hours."]}}